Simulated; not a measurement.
{"formula": "HfAs2", "space_group": "P4/nmm", "property": "Bader charges", "method": {"name": "r²SCAN, with Bader's analysis of the density", "program": "our DFT code", "known_error": "In our tests on over 100 crystals, our DFT code's and VASP's mean charges of an element differed by 0.01 e in the median, and by about 0.3 e at most, in perchlorates, where our DFT code's match a calculation with all the electrons."}, "notes": ["Sites are numbered by element in the order of the structure's list, and are given only where an element's atoms differ by 0.05 e or more.", "A Bader charge is not an oxidation state: in a salt it's usually smaller, and in an alloy it also counts how the atoms share the space.", "Our own script averages the atoms' charges, and gives any maximum of the density on a bond between two like atoms of a non-metal or metalloid to those atoms.", "Electrons between the atoms, as in an electride, count as an atom's unless the density has a maximum there.", "The values leave out spin–orbit coupling."], "caution": "The crystal's structure or ground state is in some doubt; see the notes after the results.", "structure": {"origin_choice": 2, "cell": {"a": 3.743, "c": 8.082}, "sites": [["Hf", "2c", 0.25, 0.25, 0.2696], ["As", "2a", 0.75, 0.25, 0], ["As", "2c", 0.25, 0.25, 0.6178]], "relaxed_in": "r²SCAN", "starting_structure": "a calculated one from the Alexandria database"}, "values": {"mean_charges_e": {"Hf": 1.78, "As": -0.89}, "charges_of_unlike_sites_e": {"As1": -0.61, "As2": -1.17}, "mean_basin_volumes_Å3": {"Hf": 13.5, "As": 21.5}}, "ground_state": {"method": "r²SCAN", "program": "our DFT code", "energy_above_hull_meV_per_atom": 21, "magnetic_order": "none"}, "notes_on_the_results": {"notes": ["The remaining notes are on the crystal's structure and ground state.", "The crystal lies 21 meV per atom above another structure of this formula, one from the Materials Project in space group Pnma."]}, "run_times": {"this_property": ["Our DFT code, r²SCAN single point with Bader charges (6 atoms, 768 k-points): 18 s on 4 vCPUs (AMD EPYC)."]}}